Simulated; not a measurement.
{"formula": "WO3", "space_group": "R-3c", "property": "lattice thermal conductivity", "of": {"temperature_K": 300}, "method": {"name": "harmonic phonons by finite displacements in r²SCAN", "program": "Our DFT code for the forces and phonopy 4.13 for the interpolation, with our own scripts for the force constants and sums", "known_error": "In our tests of r²SCAN, 11 of 136 crystals with a measured structure had an imaginary mode, and in 7 crystals whose lowest mode was at 20i to 73i cm⁻¹, VASP's lay within 9 cm⁻¹ of it."}, "notes": ["The values leave out spin–orbit coupling.", "The remaining notes are on the crystal's structure and ground state.", "The gap in r²SCAN is typically 20 to 30% too narrow, by our tests.", "With spin–orbit coupling a gap in r²SCAN is usually too narrow, so it needn't be nearer the real one than the gap without."], "caution": "The crystal's structure or ground state is in some doubt; see the notes after the results.", "structure": {"cell": {"a": 5.245, "c": 13.153}, "sites": [["W", "6b", 0, 0, 0], ["O", "18e", 0.4353, 0, 0.25]], "relaxed_in": "r²SCAN", "starting_structure": "a calculated one from the Open Quantum Materials Database"}, "values": {"conductivity_W_per_m_K": null}, "ground_state": {"method": "r²SCAN", "program": "our DFT code", "energy_above_hull_meV_per_atom": 40, "magnetic_order": "none"}, "notes_on_the_results": {"notes": ["No conductivity was calculated, since the Boltzmann equation needs every phonon to be real.", "There are imaginary modes at 2 of the 4 wavevectors that were calculated. The lowest calculated mode is 287i cm⁻¹ at Γ. It has 79% of its kinetic energy on O and 21% on W, and moves the atoms mostly along c. O moves furthest. So the crystal would distort at 0 K.", "The remaining notes are on the crystal's structure and ground state.", "The crystal lies 40 meV per atom above another structure of this formula, a measured one (COD 2106293) in space group P-1."]}, "run_times": {"this_property": ["Our DFT code, r²SCAN single point, 7 runs (8 atoms, 6×6×6 k-mesh): 7 to 16 s each on 4 vCPUs (AMD EPYC), summing to 93 s.", "Our DFT code, r²SCAN single point, 17 runs (16 atoms, 108 k-points): 9 to 13 s each on 16 vCPUs (AMD EPYC), summing to 3.0 min.", "Our DFT code, r²SCAN DFPT permittivity and Born charges with their ground state (8 atoms, 6×6×6 k-mesh, 8×8×8 k-mesh for the density and further k-points of its own for the field's response): 27 s on 16 vCPUs (AMD EPYC).", "phonopy, phonon spectrum and thermal properties from given force constants (8 atoms): 3 s on 4 vCPUs (AMD EPYC).", "phonopy, phonon density of states from given force constants (8 atoms): 2 s on 4 vCPUs (AMD EPYC).", "Together these used 61 vCPU-minutes."]}}